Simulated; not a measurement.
{"formula": "Ta2NiS5", "space_group": "Cmcm", "property": "relaxed structure and ground state", "method": {"name": "BEEF-vdW", "program": "VASP 6.6.1", "in_general": "The crystal is relaxed with density functional theory in VASP, a plane-wave PAW code, using BEEF-vdW, a nonlocal van der Waals functional that was trained on molecules, solids and surfaces, with spin. DFT starts from a learned potential's guess (PET-MAD or PET-OMat) where that lies near the starting structure, and from the starting structure too where the guess goes far. A few collinear magnetic orders are tried wherever a moment survives, and the relaxation keeps the starting symmetry unless such an order lowers it. All this is at 0 K, for perfectly ordered crystals, without zero-point energy, spin–orbit coupling or a Hubbard U. VASP gives the energies, forces and stresses, and our own optimiser moves the atoms and the cell, with the stress corrected for the finite cutoff."}, "structure": {"cell": {"a": 3.441, "b": 13.02, "c": 15.24}, "sites": [["Ni", "4c", 0, 0.2002, 0.25], ["Ta", "8f", 0, 0.2778, 0.6091], ["S", "4c", 0, 0.8145, 0.25], ["S", "8f", 0, 0.0929, 0.1351], ["S", "8f", 0, 0.3442, 0.0501]], "relaxed_in": "BEEF-vdW", "starting_structure": "a calculated one from the Materials Project", "before_relaxation": {"space_group": "Cmcm", "cell": {"a": 3.43, "b": 12.67, "c": 15.162}, "sites": [["Ni", "4c", 0, 0.1992, 0.25], ["Ta", "8f", 0, 0.2782, 0.609], ["S", "4c", 0, 0.8138, 0.25], ["S", "8f", 0, 0.0904, 0.1361], ["S", "8f", 0, 0.3467, 0.0501]]}}, "values": {"volume_Å3_per_atom": 21.34, "density_g_per_cm3": 5.65, "formation_energy_eV_per_atom": -0.916, "band_gap_eV": 0.0, "magnetic_order": "none"}, "notes_on_the_results": {"notes": ["Relaxed Ta₂NiS₅: space group Cmcm, 16 atoms in the primitive cell, 21.34 Å³ per atom, 5.65 g/cm³", "Neighbours: Ni has 4 S (2 at 2.24 and 2 at 2.28 Å) and 4 Ta at 2.77 Å [NiS₄ tetrahedron, angles 98 to 114°]. Ta has 6 S at 2.44 to 2.58 Å and 2 Ni at 2.77 Å [TaS₆ octahedron, angles 83 to 101°]. S1 has 2 Ni at 2.28 Å and 2 Ta at 2.46 Å. S2 has 1 Ni at 2.24 Å and 2 Ta at 2.44 Å. S3 has 3 Ta (2 at 2.51 and 1 at 2.58 Å). The shortest Ni–Ni distance is 3.44 Å and Ta–Ta 3.44 Å.", "The strongest bonds, judged by their lengths, form layers, and the shortest contact between those is S–S at 3.89 Å.", "Formation energy: −0.916 eV per atom, from ferromagnetic fcc Ni (space group Fm-3m), bcc Ta (space group Im-3m) and orthorhombic S₈ (space group Fddd).", "Magnetism: no moments. No lower state came from starting with parallel or opposed spins.", "Band gap (BEEF-vdW): none, as the valence and conduction bands overlap, by at least 0.06 eV. The density of states at the Fermi level, averaged over about 0.1 eV, is 0.14 per eV per atom."]}, "run_times": {"this_calculation": ["VASP, BEEF-vdW single point, 9 runs (light settings): from 6.2 min (16 atoms, 80 k-points, spin-polarised) to 2.0 h (32 atoms, 40 k-points, spin-polarised) on 32 vCPUs, summing to 4.5 h.", "The learned potential PET-OMat, finite-difference Hessian to precondition DFT's relaxation, 2 runs (16 atoms): 11 to 16 s each on 4 vCPUs.", "VASP, BEEF-vdW relaxation, 2 runs (16 atoms): 50 min (160 k-points, 3 steps) and 1.8 h (54 k-points, 10 steps) on 32 vCPUs (AMD EPYC).", "VASP, BEEF-vdW single point with band energies (16 atoms, 160 k-points, bands at 360 k-points): 39 min on 32 vCPUs (AMD EPYC).", "Together these used 250 vCPU-hours."]}}